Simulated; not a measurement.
{"formula": "RuMo2Se4", "space_group": "P-1", "property": "Seebeck coefficient against doping and temperature", "of": {"carriers": "electrons"}, "method": {"name": "Boltzmann equation at a constant relaxation time, on HSE06's bands with spin–orbit coupling, as our own script fitted them to its levels and r²SCAN's", "program": "The DFT code and BoltzTraP2 26.3.1", "known_error": "In our tests on 16 doped crystals with gaps under 1 eV in r²SCAN, it missed 66 measured coefficients by 20 μV/K in the median, and nine in ten by under 70."}, "notes": ["BoltzTraP2 interpolated the bands from 363 k-points that symmetry leaves distinct, and misses further points near the edges by about 1 meV.", "Each mass is that of one parabolic band with as many electrons and the same conductivity or Seebeck coefficient. Those are of the electrons alone, and count the undoped crystal's own among them.", "The values without an axis are for grains of all orientations side by side. In so low a symmetry the axes are the conductivity's principal ones, which are found anew at each doping and temperature.", "While one sign of carrier conducts, the coefficient depends on how the relaxation time changes with energy, and not on its length. The second set of values has scattering in proportion to the density of states, which in doped crystals missed measurements by more, nearly always falling short, and sometimes had the wrong sign.", "Doping only moves the Fermi level in the static crystal's bands, which is crude at 10²¹ per cm³. Phonon drag and polarons are left out, and whether the crystal can be so doped or so heated isn't calculated."], "caution": "Some of these results are doubtful; see the notes after them.", "structure": {"cell": {"a": 6.705, "b": 6.709, "c": 6.814, "alpha": 92.14, "beta": 94.38, "gamma": 94.02}, "sites": [["Ru", "2i", 0.0504, 0.4108, 0.238], ["Mo", "2i", 0.0845, 0.7625, 0.448], ["Mo", "2i", 0.2633, 0.4589, 0.5906], ["Se", "2i", 0.1222, 0.285, 0.8825], ["Se", "2i", 0.2304, 0.1311, 0.3809], ["Se", "2i", 0.2769, 0.7873, 0.7835], ["Se", "2i", 0.3705, 0.6265, 0.2716]], "relaxed_in": "r²SCAN", "starting_structure": "a calculated one from the Materials Project"}, "values": {"net_doping_per_cm3": [1e+18, 1e+19, 1e+20, 1e+21], "seebeck_coefficient_microvolt_per_K": {"300 K": [-480, -288, -131, -56], "600 K": [-610, -414, -231, -91], "900 K": [-308, -472, -287, -115]}, "seebeck_coefficient_with_scattering_by_density_of_states_microvolt_per_K": {"300 K": [-400, -209, -58, -13], "600 K": [-511, -315, -133, -28], "900 K": [-57, -372, -195, -53]}, "seebeck_coefficient_by_axis_microvolt_per_K": {"best conducting": {"300 K": [-475, -282, -120, -43], "600 K": [-588, -392, -207, -81], "900 K": [-311, -450, -264, -107]}, "second": {"300 K": [-488, -297, -149, -64], "600 K": [-640, -444, -261, -93], "900 K": [-391, -497, -308, -114]}, "third": {"300 K": [-495, -304, -154, -77], "600 K": [-645, -450, -267, -118], "900 K": [-114, -498, -322, -140]}}, "conductivity_over_relaxation_time_1e18_per_ohm_m_s": {"300 K": [0.041, 0.4, 3.4, 19], "600 K": [0.029, 0.29, 2.6, 17], "900 K": [0.037, 0.22, 2.1, 15]}, "conductivity_over_relaxation_time_by_axis_1e18_per_ohm_m_s": {"best conducting": {"300 K": [0.082, 0.8, 6.6, 26], "600 K": [0.052, 0.51, 4.5, 24], "900 K": [0.058, 0.34, 3.2, 21]}, "second": {"300 K": [0.033, 0.32, 2.9, 25], "600 K": [0.027, 0.27, 2.6, 22], "900 K": [0.037, 0.23, 2.3, 19]}, "third": {"300 K": [0.0095, 0.093, 0.85, 7.0], "600 K": [0.0083, 0.082, 0.79, 6.9], "900 K": [0.016, 0.074, 0.72, 6.3]}}, "undoped_seebeck_coefficient_microvolt_per_K": {"600 K": 133, "900 K": 119}, "undoped_seebeck_coefficient_with_scattering_by_density_of_states_microvolt_per_K": {"600 K": 390, "900 K": 293}, "undoped_seebeck_coefficient_by_axis_microvolt_per_K": {"best conducting": {"600 K": 126, "900 K": 118}, "second": {"600 K": 112, "900 K": 111}, "third": {"600 K": 195, "900 K": 134}}, "undoped_conductivity_over_relaxation_time_1e18_per_ohm_m_s": {"600 K": 0.0011, "900 K": 0.033}, "undoped_conductivity_over_relaxation_time_by_axis_1e18_per_ohm_m_s": {"best conducting": {"600 K": 0.0019, "900 K": 0.051}, "second": {"600 K": 0.00093, "900 K": 0.031}, "third": {"600 K": 0.00052, "900 K": 0.017}}, "undoped_carriers_of_each_sign_per_cm3": {"600 K": 1.6e+16, "900 K": 5.9e+17}, "fermi_level_above_the_conduction_band_bottom_eV": {"300 K": [-0.08, -0.01, 0.07, 0.21], "600 K": [-0.23, -0.11, 0.02, 0.2], "900 K": [-0.4, -0.24, -0.05, 0.17]}, "conductivity_mass_in_electron_masses": {"300 K": [0.68, 0.7, 0.82, 1.4], "600 K": [0.97, 0.98, 1.1, 1.6], "900 K": [1.3, 1.3, 1.4, 1.9]}, "seebeck_mass_in_electron_masses": {"300 K": [0.9, 0.92, 1.1, 1.9], "600 K": [1.2, 1.2, 1.3, 1.6], "900 K": [1.4, 1.4, 1.4, 1.4]}, "highest_power_factor_over_relaxation_time_1e10_W_per_m_K2_s": {"300 K": 7.1, "600 K": 18, "900 K": 24}, "doping_at_that_power_factor_per_cm3": {"300 K": 6e+20, "600 K": 4e+20, "900 K": 4e+20}, "seebeck_coefficient_at_that_power_factor_microvolt_per_K": {"300 K": -74, "600 K": -141, "900 K": -173}, "with_a_coefficient_of_at_least_100_microvolt_per_K": {"highest_power_factor_over_relaxation_time_1e10_W_per_m_K2_s": {"300 K": 6.3}, "doping_at_that_power_factor_per_cm3": {"300 K": 2e+20}, "seebeck_coefficient_at_that_power_factor_microvolt_per_K": {"300 K": -101}}, "gap_of_these_bands_eV": 0.85}, "ground_state": {"method": "r²SCAN", "program": "dft", "energy_above_hull_meV_per_atom": 0, "magnetic_order": "none"}, "notes_on_the_results": {"notes": ["The bands are r²SCAN's, corrected by a fit to HSE06's own levels at 40 k-points. Near the edges the fit misses a point that is left out of it by about 5 meV, on average.", "The bands have a gap of 0.85 eV, against a gap of 0.53 eV in r²SCAN with spin–orbit coupling. HSE06 was made self-consistent on a thin k-mesh, which can widen a narrow gap by about 0.05 eV.", "Within 0.3 eV of their bottom, the conduction bands have minima at Γ (one valley).", "The undoped crystal's own electrons and holes change the coefficient by 10 μV/K or more up to 10¹⁸ per cm³ at 900 K, and the second set's often at heavier doping and lower temperature too. Those values hang on the gap, and on giving electrons and holes the same relaxation time.", "The undoped values hang on the gap, and the coefficient above all on the assumption that electrons and holes have the same relaxation time. At 600 K they hold only for a perfect crystal, since a real one's defects can outnumber so few carriers. At 300 K the gap is too wide for the sums to give them.", "The highest power factor is sought among the dopings of 10¹⁷ to 10²¹ per cm³ that give the coefficient the carriers' own sign, and leave the Fermi level within 0.5 eV of the gap. At 300 K its coefficient is under 100 μV/K in size, so the carriers' own conduction of heat would leave a poor thermoelectric.", "The remaining notes are on the crystal's structure and ground state.", "At its size, the gap in r²SCAN is typically 20 to 40% too narrow, by our tests, and can be under half the real one."]}, "run_times": {"this_property": ["r²SCAN+SOC single point with band energies, 8 runs (14 atoms, 72 k-points): from 43 s (bands at 55 k-points) to 2.1 min (bands at 68 k-points) on 16 vCPUs, summing to 9.9 min.", "Gaussian-process model of a hybrid's correction to the bands, 3 runs: 2 s each on 4 vCPUs (AMD EPYC), summing to 6 s.", "HSE06+SOC single point with band energies, 5 runs (14 atoms, 16 k-points, bands at 6 k-points, light settings): 93 s to 3.6 min each on 32 vCPUs (Intel Xeon), summing to 14 min.", "BoltzTraP2, band interpolation and Boltzmann transport (14 atoms, 10 bands, 363 irreducible k-points): 5 s on 4 vCPUs (AMD EPYC).", "BoltzTraP2, band interpolation and search for valleys (14 atoms, 10 bands, 363 irreducible k-points): 4 s on 4 vCPUs (AMD EPYC).", "Together these used 10 vCPU-hours."]}}